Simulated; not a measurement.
{"material": "amorphous Fe₈₅B₁₀C₅", "nominal_atomic_percent": {"B": 10.0, "C": 5.0, "Fe": 85.0}, "how_its_cells_were_made": "The learned potential PET-OMat-S 1.0 cooled 4 melts of about 100 atoms (starting temperature 2300 to 2500 K) at 64 to 69 K/ps, with its pressure corrected to DFT's, to 45% of their starting temperature, and then to 300 K in a few ps. VASP, in r²SCAN at one k-point, with collinear spin from a ferromagnetic start, then relaxed each glass's atoms and volume at 0 K. So fast a quench leaves more disorder than a real glass has, and the composition may really crystallise or unmix.", "cell": "Number 1 of 4. One cell's values scatter about the glass's.", "atoms_in_the_cell": {"B": 10, "C": 5, "Fe": 85}, "structure": {"method": "A learned potential's quench, relaxed in r²SCAN by VASP.", "cubic_cell_side_angstrom": 10.325, "positions_angstrom": {"B": [[5.57, 9.79, 0.84], [3.18, 10.1, 5.89], [7.23, 4.97, 1.59], [7.91, 8.41, 5.06], [10.02, 3.52, 9.02], [6.04, 7.15, 8.73], [2.46, 3.04, 4.2], [4.8, 4.16, 8.73], [2.06, 8.81, 8.85], [10.28, 0.92, 4.45]], "C": [[7.51, 4.73, 5.95], [2.67, 4.7, 0.77], [9.2, 9.51, 2.19], [1.28, 6.34, 6.66], [7.62, 0.32, 9.19]], "Fe": [[6.35, 1.16, 0.04], [6.89, 1.34, 7.62], [8.49, 2.04, 4.33], [9.79, 5.58, 9.38], [7.36, 9.01, 1.58], [2.4, 9.74, 2.18], [9.08, 9.96, 0.14], [0.27, 8.32, 1.54], [2.59, 4.61, 2.76], [1.45, 10.17, 0.09], [2.19, 2.3, 1.77], [5.36, 4.76, 2.74], [3.93, 6.19, 1.48], [4.7, 8.31, 5.8], [3.05, 4.02, 7.51], [0.06, 5.63, 3.11], [1.62, 4.81, 5.04], [8.5, 6.52, 5.59], [0.34, 10.16, 8.27], [8.9, 6.24, 1.2], [8.48, 9.42, 8.03], [6.34, 0.67, 2.88], [2.06, 7.19, 2.86], [4.26, 6.68, 3.83], [0.13, 8.02, 9.57], [2.71, 1.83, 9.72], [3.13, 6.47, 6.01], [8.45, 1.51, 1.64], [0.71, 2.61, 5.63], [4.6, 2.03, 8.32], [3.28, 2.03, 6.01], [0.46, 2.99, 3.34], [6.36, 2.96, 1.56], [0.55, 7.04, 5.03], [2.15, 0.99, 4.0], [1.68, 4.04, 9.53], [4.53, 8.71, 2.29], [1.19, 0.29, 6.04], [4.03, 8.06, 8.23], [5.22, 7.75, 0.17], [7.68, 5.72, 3.55], [0.35, 4.72, 7.24], [6.9, 10.1, 5.66], [3.66, 5.69, 9.54], [2.67, 8.0, 0.34], [0.52, 9.21, 3.87], [0.28, 1.94, 0.18], [8.89, 7.76, 3.34], [1.81, 8.41, 6.78], [7.53, 5.66, 7.82], [6.39, 6.86, 1.99], [6.31, 8.4, 3.9], [6.13, 5.38, 10.19], [0.24, 4.09, 1.16], [4.27, 3.52, 0.48], [4.24, 1.03, 1.51], [8.57, 3.4, 7.24], [6.71, 3.66, 4.45], [9.32, 4.31, 5.03], [5.71, 1.83, 5.47], [9.16, 1.1, 6.46], [2.71, 8.69, 4.51], [7.93, 7.47, 9.59], [1.8, 6.57, 8.51], [9.57, 9.08, 5.92], [1.34, 6.13, 0.75], [8.38, 3.82, 0.1], [9.75, 7.2, 7.48], [0.23, 0.63, 2.27], [3.95, 9.95, 9.85], [4.5, 0.1, 4.27], [6.2, 9.37, 9.02], [8.6, 3.78, 2.6], [5.87, 3.8, 6.84], [2.7, 0.21, 7.89], [8.85, 1.75, 9.01], [6.01, 6.02, 5.38], [6.9, 7.91, 6.92], [4.11, 4.32, 5.05], [0.97, 2.22, 7.92], [8.47, 10.11, 3.85], [4.91, 10.28, 7.08], [4.38, 2.54, 3.36], [4.92, 5.92, 7.52], [6.6, 3.28, 9.1]]}}, "density": {"method": "The volume that VASP's r²SCAN gave after the learned potential's quench.", "known_error": "Against 31 measured amorphous metals it was 3% high on average, and its root-mean-square error in a change was 9%.", "g_per_cm3": 7.41}}